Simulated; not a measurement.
{"formula": "RbH2PO4", "space_group": "I-42d", "property": "relaxed structure and ground state", "method": {"name": "MS2", "program": "VASP 6.6.1", "in_general": "The crystal is relaxed with density functional theory in VASP, a plane-wave PAW code, using MS2, a meta-GGA functional, with spin. DFT starts from a learned potential's guess (PET-MAD or PET-OMat) where that lies near the starting structure, and from the starting structure too where the guess goes far. A few collinear magnetic orders are tried wherever a moment survives, and the relaxation keeps the starting symmetry unless such an order lowers it. All this is at 0 K, for perfectly ordered crystals, without zero-point energy, spin–orbit coupling, a Hubbard U or long-range dispersion forces. VASP gives the energies, forces and stresses, and our own optimiser moves the atoms and the cell, with the stress corrected for the finite cutoff. In our tests, runs on one structure settled in states up to 0.17 eV per atom apart, and volumes were up to 8% too small.", "caveats": ["In the real crystal, the H of each of the shortest hydrogen bonds lies in one of two places at random. Here it lies midway between them."]}, "structure": {"cell": {"a": 7.585, "c": 7.257}, "sites": [["Rb", "4a", 0, 0, 0], ["H", "8d", 0.3659, 0.25, 0.125], ["P", "4b", 0, 0, 0.5], ["O", "16e", 0.0914, 0.6401, 0.8713]], "relaxed_in": "MS2", "starting_structure": "a calculated one from the Materials Project", "before_relaxation": {"space_group": "I-42d", "cell": {"a": 7.63, "c": 7.481}, "sites": [["Rb", "4a", 0, 0, 0], ["H", "8d", 0.3651, 0.25, 0.125], ["P", "4b", 0, 0, 0.5], ["O", "16e", 0.0918, 0.6406, 0.8681]]}}, "values": {"volume_Å3_per_atom": 13.05, "density_g_per_cm3": 2.9, "formation_energy_eV_per_atom": -1.809, "band_gap_eV": 5.93, "least_direct_gap_eV": 5.96, "magnetic_order": "none"}, "notes_on_the_results": {"notes": ["Relaxed RbH₂PO₄: space group I-42d, 16 atoms in the primitive cell, 13.05 Å³ per atom, 2.90 g/cm³", "Neighbours: Rb has 8 O (4 at 2.97 and 4 at 3.03 Å). H has 2 O at 1.20 Å (176° apart). P has 4 O at 1.54 Å. O has 1 H at 1.20 Å, 1 P at 1.54 Å and 2 Rb at 2.97 and 3.03 Å.", "Formation energy: −1.809 eV per atom, from bcc Rb (space group Im-3m), H₂ molecules, black P (space group Cmce; measured enthalpies usually start from red P or else from white P, which lies higher) and O₂ molecules.", "Magnetism: no moments survive from a start with parallel spins.", "Band gap (MS2): 5.93 eV, indirect, from a point near k = (0.27, 0.27, 0) to Γ. The least direct gap is 5.96 eV, at Γ. Here k is in the reciprocal axes of the conventional cell."]}, "run_times": {"this_calculation": ["The learned potential PET-MAD, first guess at the structure, which DFT may not use (16 atoms): 11 s on 4 vCPUs (AMD EPYC).", "VASP, MS2 single point, 2 runs (16 atoms): 2.4 min (3×3×3 k-mesh, spin-polarised, light settings) and 3.2 min (5×5×5 k-mesh) on 4 vCPUs (AMD EPYC).", "The learned potential PET-OMat, finite-difference Hessian to precondition DFT's relaxation (16 atoms): 13 s on 4 vCPUs (Intel Xeon).", "VASP, MS2 relaxation (16 atoms, 3×3×3 k-mesh, 3 steps): 5.0 min on 4 vCPUs (AMD EPYC).", "VASP, MS2 single point with band energies (16 atoms, 45 k-points, bands at 47 k-points): 12 min on 4 vCPUs (AMD EPYC).", "Together these used 93 vCPU-minutes."]}}